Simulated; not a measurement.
{"formula": "NaCa2IO6", "space_group": "P2_1/c", "property": "point defect", "of": {"defect": "interstitial H"}, "method": {"name": "HSE06 supercell at one k-point, with the atoms held where r²SCAN left them after a search in PBEsol, and corrected for its size", "program": "VASP 6.6.1, with our DFT code for the band gap and the permittivities, and pydefect 0.10.1 for the correction"}, "notes": ["Charges from +1 to −1 were calculated, in a supercell of 80 atoms whose images lie 11.0 Å apart. There, at one mean-value k-point, away from Γ, VASP relaxed eleven defect structures with PBEsol, and then, with r²SCAN, the best at each charge that the defect held. A relaxation stops, often at its first step in the second functional, once it is predicted to gain under 4 meV more in the first or 8 meV in the second, and that gain is counted. One that runs out of steps may have up to 50 meV left. The size correction (after Kumagai and Oba) uses a static permittivity of 8.8 to 12.4 by axis.", "VASP then ran HSE06 on three of the defect's structures and on the perfect cell, with the atoms held. Those are the states that were stable in r²SCAN or might become so, and the hybrid hasn't tested any other charge. The valence-band top is the perfect cell's highest level, moved by r²SCAN's step from its k-point to the true top, and the gap of 4.9 eV is HSE06's by our DFT code. These values leave out spin–orbit coupling, which hardly changes the ground state's gap.", "Only its likeliest places were calculated, so a lower one may have been missed. Only the nearest neighbours are listed, so longer bonds may be left out.", "The remaining notes are on the crystal's structure and ground state.", "The gap in r²SCAN is typically 20 to 30% too narrow, by our tests."], "caution": "Some of these results are doubtful; see the notes after them.", "values": {"host_band_gap_eV": 4.89, "stable_charges": [1, -1], "transition_levels": [{"charges": "+1/-1", "above_valence_band_eV": 3.47, "below_conduction_band_eV": 1.42}]}, "structure": {"cell": {"a": 5.517, "b": 5.797, "c": 9.566, "beta": 124.07}, "sites": [["Na", "2a", 0, 0, 0], ["Ca", "4e", 0.2246, 0.0593, 0.7436], ["I", "2d", 0.5, 0, 0.5], ["O", "4e", 0.1769, 0.1749, 0.4543], ["O", "4e", 0.2636, 0.7333, 0.4276], ["O", "4e", 0.3933, 0.0565, 0.2789]], "relaxed_in": "r²SCAN", "starting_structure": "a calculated one from the Materials Project"}, "ground_state": {"method": "r²SCAN", "program": "our DFT code", "energy_above_hull_meV_per_atom": 0, "magnetic_order": "none"}, "notes_on_the_results": {"notes": ["As the Fermi level rises through the gap, the defect's charge goes from +1 to −1. (+1/−1) lies 3.47 eV above the valence-band top and 1.42 eV below the conduction-band bottom. It takes more than one electron at once (negative U), and there the charge 0 lies 0.17 eV higher.", "Counting from the valence-band top, the study from r²SCAN's energies, in the same gap, has (+1/−1) at 3.42 eV.", "At a charge of +1, it has 1 O at 0.98 Å. At a charge of −1, it has 1 O at 1.00 Å, and one O atom has moved 0.8 Å towards it.", "HSE06 often makes so wide a gap too narrow, by a few tenths of an eV or, in the widest, by over 2 eV, so levels may lie further from one edge or both than is given, and one just inside the true gap may be missed."], "on_the_method": {"known_error": "This sort of defect wasn't checked systematically, but donors' levels deeper than 0.1 eV were 0.3 eV from measured ones on average, and anion vacancies' 0.5 eV."}}, "run_times": {"this_property": ["Our DFT code, r²SCAN single point (20 atoms, 36 k-points): 14 s on 4 vCPUs (Intel Xeon).", "Our DFT code, HSE06 single point with band energies (20 atoms, 24 k-points, bands at 3 k-points): 67 s on 16 vCPUs (Intel Xeon).", "Our DFT code, r²SCAN single point with band energies (20 atoms, 72 k-points, bands at 4 k-points): 19 s on 4 vCPUs (Intel Xeon).", "Our DFT code, r²SCAN DFPT Γ-point phonons, permittivity and Born charges with their ground state (20 atoms, 36 k-points, further k-points of its own for the field's response): 41 s on 16 vCPUs (AMD EPYC).", "pydefect, finite-size charge corrections, 13 runs: 2 to 3 s each on 4 vCPUs (AMD EPYC), summing to 29 s.", "Its runs, timed or not, include those on the perfect crystal, and the semilocal search for the defect's structures."]}}